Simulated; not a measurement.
{"film": "Pt", "face": "Pt(111)", "precursor": "PtF6", "co_reactants": ["CH3CH(CH3)OH"], "about": "A calculated cycle of thermal atomic layer deposition (ALD), in growth on one face of the film itself, so it says nothing of nucleation on another material. Its values are calculated, and use a measurement only where they say so. The precursor and the process may never have been tried, and volatility wasn't calculated. * marks an adsorbed species, (g) a gas and (s) a solid. Formulas show which atoms are joined, and no multiple bonds.", "caveat": "In rev-vdW-DF2's tests of this slab with Cl, CO and an adatom, a finer k-mesh than the energies' moved an energy of adsorption by up to 0.02 eV (1.5%), a wider cell (where the site was the same) by 0.03 eV (1.7%), and more held layers by 0.04 eV (2.7%), where the percentages are of those energies' mean size.", "series": ["Thermal ALD on Pt(111) with CH3CH(CH3)OH, in which the metal's precursor changes", "Thermal ALD on Pt(111) from PtF6, in which the co-reactant changes", "Thermal ALD from PtF6 and CH3CH(CH3)OH, in which the film or its face changes"], "conditions": "PtF6 at 10 Pa for 2 s, then CH3CH(CH3)OH at 100 Pa for 10 s, each followed by 5 s in vacuum.", "method": {"slab": "The slab was cut from the crystal at rev-vdW-DF2's lattice (a = 3.954 Å), and is 6.8 Å thick, with its lowest 50% of atoms held.", "dft": "Plane-wave PAW DFT in our DFT code. Each adsorbed fragment and each step was calculated alone on a slab about 11 to 14 Å wide. Learned potentials proposed poses and paths, and rev-vdW-DF2 gave the structures and the adsorbates' harmonic vibrations. r²SCAN+rVV10, optB88-vdW and RPBE are single points on those. optB88-vdW is close kin to rev-vdW-DF2, so their agreement shows little. RPBE has no dispersion, and can leave a molecule unbound on those structures, which acts as a false barrier to its landing, so its kinetics means little for bulky precursors.", "network": "The steps were listed by rule: the loss of each ligand, the scissions of small fragments, chosen transfers of H and of ligands, and the ways to volatile products. A step outside that list may be faster. A metal complex or silane that any of our cycles doses is taken only in the pose in which it lands, even where a step makes it on the face. Some have a form that is lower by 0.2 to about 2 eV, so such a step can be far too slow. A larger ligand breaks down only by the one or two routes that a rough search with the learned potential PET-MAD found easiest, and takes H in one order. That choice matters: for one Ru precursor, adding other cycles' carbon fragments cut the growth 7 to 600 times, and the precursor's own deposition thousands of times.", "rates": "Harmonic transition-state theory, on the adsorbates' own modes less a saddle's lowest, with those under 50 cm⁻¹ raised to that, and ideal gases with their full entropy. There's no tunnelling, and equivalent paths count once. Diffusion and a molecule's landing in its adsorbed state are assumed to have no barrier. An atom joins or leaves a solid, with no barrier, as a bare adatom. On a flat face a lone one usually lies well above the solid, so the last ligand may leave more easily at a real step or island. A metal atom can also do so with one of the face's O, as at a kink, and in a further run with one halogen. Either can give etching, which may or may not be real. Where DFT's layers of a compound film's own elements, or of Al or Zn, gather into islands, atoms also pass straight between those and the solids, which can speed etching as well as growth, though a step's values are a lone adatom's. Other atoms first have to leave theirs.", "simulation": "Our own mean-field rate equations, with 15 sites a nm² and nothing fitted to measurements, ran from the clean face for up to 100 cycles. Residues can go on building up for thousands, so even a growth that isn't marked as still changing may later fall, or stop. By-products never return, one with a metal, Si or B but no C or H leaves no faster than its vapour pressure in that functional allows (where it isn't also a reactant, and the calculated solids and 100 Pa of O2 can make it up; RPBE's is often many powers of ten above the others', and can give false etching), and the face keeps its structure. In a cycle, residues stay on top and block the face, and a solid that their chemical potentials favour is only noted. The precursor was also run by itself, on the steps that all its cycles on this face share, and once more with its metal's carbides, nitrides, oxides and phosphides free to grow and one atomic layer of the film within reach. Any carbon of its own can also become graphite, with no barrier, in a third such run, and in no other. In those three its own O, and its N except on a nitride, are crowded as its other fragments are. No other solid has a surface of its own, so the model can miss the growth of an oxide that ends a real window. The cycles ended sooner only where they repeated exactly, or were very slow to integrate. Any others are marked as still changing if their deposit varied by over 5% plus 0.005 atoms a nm² in the last 30, unless they swing. A swing's mean can depend on the time steps. Bare foreign adatoms that are under 1e-20 a site name no solid, unless the face also holds islands of them, or bare carbon chains.", "crowding": "A fragment's binding weakens as in DFT's layers of it, or of one with the same two or more atoms other than H, and steeply beyond the densest, which a small cell can make too sharp for a large ligand. Any other, and NH3, is raised by the layer's spreading pressure times its van der Waals footprint, and if it's volatile by at most its binding. Any attraction in DFT's layers is left out, unless single atoms gather into islands. A gas with a calculated vapour pressure counts as volatile above 1e-4 Pa, a sharp switch that can itself start or stop the growth. Only this cycle's own layers lend their curves, so another cycle on this face may crowd the same fragment differently. A molecule that may lie on top of the layer takes almost no room, so one that evaporates slowly can pile up past a layer. A metal complex's saddle is raised as its reactants are, and any other by the mean of its two sides. There are no hydrogen bonds between unlike species, so NH3 and H2O are hindered too much. In 5678 of our rev-vdW-DF2 calculations of a fragment or a saddle in a layer of another, made after this rule was chosen, the mean rise was 0.52 eV, and 0.80 eV by this rule, whose mean error was 0.50 eV (77% of the rises' mean size). 40% of those layers were of O, CO, Cl or F, and 75% on pure metals. A full layer can jam, since a step's products need their whole size in it, which can give a false lack of growth. Growth can be very sensitive to those sizes: making one residue 7% smaller cut one cycle's a hundredfold, and giving fragments that differ only in H their own sizes, in place of one, moved some onsets by over 200 K, in several functionals alike. The model also assumes that H crowds only H, that bare metal atoms crowd only each other, that a co-reactant's own O, N, halogen, Si, B, Al or Zn species crowd only each other (but for O beside a halide or oxide precursor), and that all the rest crowd each other. In DFT's layers those groups do crowd each other. The assumption stands in for a real layer's defects and for reactions on top of it, so the groups' amounts can add up to more than a real face holds. One further run has a single group. Where a layer was calculated in two cells, and its lone fragment binds more strongly in the wider one than in the narrower, that gain is left out, as is any smaller repulsion."}, "checks_against_measurements": ["This model missed our pass mark against published processes (70% of each outcome right, and temperatures within 50 K, better than guessing their median and 75% in order). So did an earlier version, whose cases guided its changes. It ran at its own doses, on flat faces, and is fitted to no case, but wasn't built blind to any. Growth counted, self-limited or not, at any temperature that the paper tried, unless one foreign solid stayed favoured. The figures are rev-vdW-DF2's. Its new cases are too few for a pass. Of 6 processes that grew the metal, it grew it in 3, but all of those are just old cases with one more dose. In 6 that grew an oxide or a nitride, it grew no metal, but nothing else either. For 7 precursors, its temperatures of decomposition were a mean 219 K from the published ones (42% of the absolute temperature; +162 K with its sign), or 120 K (23%; +40 K) if their carbon can become graphite, against 85 K for guessing their median. Many of the published ones are only upper bounds, and one is disputed. On the old cases, which are no test of the changes, it grew the metal in 19 of the 24 that did (RPBE in 4, and rev-vdW-DF2 in 2 if every adsorbate crowds every other), and wrongly in 3 of the 11 that didn't. It was off by 78 K (16%; +58 K) in 18 lowest reported temperatures of growth, against 47 K for guessing, and by 267 K (50%; +255 K) in 8 of decomposition, or 126 K (24%; +37 K) with graphite, against 86 K. Temperatures outside 50 to 650 °C count as those ends, and without graphite 9 of the 15 precursors didn't decompose below 650 °C. Most of the processes that grew the metal burn the ligands of Ru, Rh or Ir, and none confirms the model's growth from a chloride, or of a silicide or an aluminide.", "The model also missed our pass mark on published processes for Co, Cu, Ni, Pt, W and four nitrides, with no silicide or aluminide among them. They were listed beforehand, but the model was then changed after runs on closely related cycles, and a few weren't calculated. In rev-vdW-DF2 it grew the metal in 13 of 15 that did (7 if every adsorbate crowds every other, and 4 in RPBE), though two of those were only a Cu precursor's own decomposition. The count stayed at 13 until more of nitrogen's steps were added, which made it 14, but that came after these results had been seen, so the gain is no test. It grew the metal in just 2 of 12 more that had been set aside as poorer tests. It grew a conducting nitride in 2 of 10 that did, and only from 450 °C. Of 28 that gave an oxide, another nitride or nothing, it wrongly grew the conductor in 11 (4 with that crowding), and nothing in 14. With O₂ or O₃ as the only co-reactant, all 12 processes of Co, Cu, Ni and W really gave oxides, but it gave the metal in 7. It was off by a mean 122 K (23% of the absolute temperature; +89 K with its sign) in 11 lowest reported temperatures of growth, most of all on the nitrides, against 79 K for guessing their median. In 11 temperatures of decomposition, many only bounds and none on Cu or Ni, it was off by 264 K (51%; +264 K), or 135 K (26%; +84 K) with graphite, against 66 K. Those figures count as 650 °C the 2 that didn't grow below that, and the 7 that didn't decompose (1 with graphite).", "Against the tabulated enthalpies of 26 whole reactions of 12 precursors (halides, carbonyls and RuO₄), for each molecule of precursor, the mean absolute error was 1.57 eV (47% of the mean size) in rev-vdW-DF2, 1.59 (47%) in r²SCAN+rVV10, 1.94 (57%) in optB88-vdW and 1.76 (52%) in RPBE. Every one was too far uphill in every method, so the methods' spread doesn't show this error. VASP repeated three of them in all but RPBE, and was a further 0.05 to 0.36 eV uphill (2% to 13% of the error). In rev-vdW-DF2, 93 differences between them of over 0.3 eV (5.1 on average) were 15% off, and 95% had the right sign. So rev-vdW-DF2 missed our pass mark (0.5 eV and 15%). For 3 that burn two precursors' ligands, the mean absolute error was 5.53 eV (8.9% of the mean size) in rev-vdW-DF2, 4.46 (7.1%) in r²SCAN+rVV10, 5.67 (9.1%) in optB88-vdW and 4.88 (7.8%) in RPBE. So rev-vdW-DF2 missed our pass mark (the same).", "Against 15 barriers of small molecules on Ru, Rh, Ir and NiAl, derived from measurements (three are those of functionals that match molecular beams, one of them RPBE), the mean absolute error was 0.41 eV (46% of the mean size) in rev-vdW-DF2, 0.50 (55%) in r²SCAN+rVV10, 0.35 (39%) in optB88-vdW and 0.16 (18%) in RPBE. On average rev-vdW-DF2 put the 7 from the gas 0.56 eV (77%) too low, the 5 splittings on the surface 0.29 eV (31%) too low and the 3 recombinations 0.28 eV (22%) too high. In rev-vdW-DF2, 29 differences between them of over 0.2 eV (0.87 on average) were 58% off, and 86% had the right sign. So rev-vdW-DF2 missed our pass mark (0.2 eV and 25%, with differences under 50% off and 85% right in sign). RPBE met it. Trends between faces are barely tested. No measured case had a halogen, a precursor or a large ligand, or was on Mo or a silicide.", "Against 9 binding energies of H, O and small molecules on Ru, Rh and Ir, derived from measurements, the mean absolute error was 0.33 eV (29% of the mean size) in rev-vdW-DF2, 0.49 (43%) in r²SCAN+rVV10, 0.33 (29%) in optB88-vdW and 0.29 (25%) in RPBE. In rev-vdW-DF2, all of them were too strong. RPBE's error is mostly that of NH₃ and two alkanes, which it binds too weakly or not at all. In rev-vdW-DF2, 7 differences between them of over 0.2 eV (0.61 on average) were 25% off, and 100% had the right sign. So rev-vdW-DF2 missed our pass mark (0.2 eV and 25%, with differences under 50% off and 85% right in sign). Trends between faces are barely tested. No measured case had a halogen, a precursor or a large ligand, or was on Mo or a compound."], "this_network": {"fragments": 59, "steps": {"with a saddle": 81, "with no saddle on their lowest proposed path": 2, "with an estimated top": 3, "dropped, since a fragment of theirs falls apart by itself": 1, "left out for want of a value": 1}, "layers": 11, "left_out": ["CH3OH* → CH3* + OH*"]}, "how_steps_are_given": "Each functional's list is the reaction energy and the barrier (electronic, in eV), and log10 of the rate constant per second at 200, 300 and 400 °C. All are for the bare face, and count from reactants that lie apart, so crowding changes them. A rate is the constant times each reactant's coverage, and a landing's is for one site at its dose's pressure. The bonds and the prefactor are rev-vdW-DF2's, and the prefactor goes with the electronic barrier at 300 °C. The lists of fastest steps rank only scissions, chosen transfers and desorption, and not additions or most other reverse steps, which may be faster.", "cycle": {"simulation": "rev-vdW-DF2's at 400 °C", "outcome": "etching, with solid C favoured", "route": "A closed route for one unit of film, which doesn't run at any useful rate. It's pieced together from the commonest steps in any of that simulation's cycles, with a preference for taking up a co-reactant and for ordinary by-products.", "net": {"reaction": "PtF6(g) + 3 CH3CH(CH3)OH(g) → Pt(s) + 3 CH3C(CH3)O(g) + 6 HF(g)", "electronic energy, and free energy at 200, 300 and 400 °C with each gas at 1 bar, in eV": {"rev-vdW-DF2": [-6.38, -10.33, -11.08, -11.83], "r²SCAN+rVV10": [-6.21, -10.16, -10.91, -11.66], "optB88-vdW": [-6.19, -10.14, -10.89, -11.64], "RPBE": [-6.81, -10.76, -11.51, -12.26]}, "agreement": "The functionals agree on the sign at 300 °C, where they differ by up to 0.62 eV, or 6% of its mean size.", "by_other_methods": {"about": "Enthalpy at 298 K, partly from measurement. The gases and the solid's free atoms are in each method, in Gaussians, with rev-vdW-DF2's vibrations. The atoms condense by their elements' measured enthalpies of sublimation (CRC Handbook, 2000), and a compound forms from its elements in rev-vdW-DF2. It has no spin–orbit coupling, whose lowering of a heavy atom would put deposition further downhill. No rate or simulation uses it. Against the tabulated enthalpies of 12 reductions of gaseous halides and oxides by H₂, the mean absolute error was 0.46 eV (20% of the mean size) in ωB97M-V, 0.55 (23%) in ωB97M(2) and 0.35 (15%) in CCSD(T). So ωB97M-V missed our pass mark (0.5 eV and 15%). On the 26 reactions by which the slabs' methods were checked, the mean absolute error was 0.72 eV (21% of the mean size) in ωB97M-V, 0.85 (25%) in ωB97M(2) and 0.32 (9.4%) in CCSD(T). On the 3 that burn ligands, the mean absolute error was 1.68 eV (2.7% of the mean size) in ωB97M-V, 1.68 (2.7%) in ωB97M(2) and 0.32 (2.1%) in CCSD(T) (on the 1 that gave a value). No scored case had Rh or Ir.", "enthalpy_at_25_°C_eV": {"CCSD(T)": -9.68, "ωB97M-V": -9.43, "ωB97M(2)": -8.94}}}, "doses": [{"dose": "PtF6", "sum": "Pt(s) + PtF6(g) → 2 PtF3*", "steps": [{"step": "PtF6(g) → PtF6*", "rev-vdW-DF2": [-3.24, 0.0, 3.7, 3.6, 3.6], "r²SCAN+rVV10": [-4.02, 0.0, 3.7, 3.6, 3.6], "optB88-vdW": [-3.43, 0.0, 3.7, 3.6, 3.6], "RPBE": [-2.19, 0.0, 3.7, 3.6, 3.6]}, {"step": "PtF6* → PtF5* + F*", "rev-vdW-DF2": [-0.27, 0.89, 3.9, 5.5, 6.7], "r²SCAN+rVV10": [-0.34, 0.94, 3.4, 5.1, 6.4], "optB88-vdW": [-0.25, 0.87, 4.1, 5.7, 6.9], "RPBE": [0.0, 0.94, 3.4, 5.1, 6.4], "bonds_at_the_saddle": "Pt–F 2.61 Å", "log10_prefactor": 13.4}, {"step": "PtF5* → PtF4* + F*", "rev-vdW-DF2": [-0.47, 0.52, 7.6, 8.5, 9.2], "r²SCAN+rVV10": [-0.53, 0.6, 6.8, 7.9, 8.6], "optB88-vdW": [-0.47, 0.52, 7.6, 8.6, 9.2], "RPBE": [-0.43, 0.59, 6.8, 7.9, 8.7], "bonds_at_the_saddle": "Pt–F 2.41 Å", "log10_prefactor": 13.1}, {"step": "PtF4* → PtF3* + F*", "rev-vdW-DF2": [-0.02, 0.63, 6.2, 7.3, 8.2], "r²SCAN+rVV10": [0.02, 0.65, 6.0, 7.2, 8.0], "optB88-vdW": [0.05, 0.69, 5.6, 6.9, 7.8], "RPBE": [-0.09, 0.68, 5.6, 6.9, 7.8], "bonds_at_the_saddle": "Pt–F 2.40 Å", "log10_prefactor": 12.9}, {"step": "Pt(s) → Pt*", "reaction_energy_eV": {"rev-vdW-DF2": 1.16, "r²SCAN+rVV10": 1.13, "optB88-vdW": 1.11, "RPBE": 1.03}}, {"step": "Pt* + F* → PtF*", "rev-vdW-DF2": [-0.92, 0.17, 10.7, 11.0, 11.2], "r²SCAN+rVV10": [-0.82, 0.13, 11.1, 11.4, 11.5], "optB88-vdW": [-0.91, 0.17, 10.7, 11.0, 11.2], "RPBE": [-1.07, 0.26, 9.8, 10.3, 10.6], "bonds_at_the_saddle": "Pt–F 4.72 Å", "log10_prefactor": 12.5}, {"step": "PtF* + F* → PtF2*", "rev-vdW-DF2": [0.01, 0.29, 9.1, 9.6, 10.0], "r²SCAN+rVV10": [-0.13, 0.33, 8.7, 9.3, 9.7], "optB88-vdW": [-0.04, 0.26, 9.4, 9.9, 10.2], "RPBE": [0.24, 0.31, 8.9, 9.5, 9.9], "bonds_at_the_saddle": "Pt–F 2.04 Å", "log10_prefactor": 12.2}, {"step": "PtF2* + F* → PtF3*", "rev-vdW-DF2": [-0.32, 0.6, 6.1, 7.2, 8.0], "r²SCAN+rVV10": [-0.26, 0.61, 6.0, 7.1, 7.9], "optB88-vdW": [-0.32, 0.59, 6.2, 7.3, 8.0], "RPBE": [-0.42, 0.71, 4.9, 6.2, 7.2], "bonds_at_the_saddle": "Pt–F 2.33 Å", "log10_prefactor": 12.5}]}, {"dose": "CH3CH(CH3)OH", "sum": "2 PtF3* + 3 CH3CH(CH3)OH(g) → 2 Pt(s) + 3 CH3C(CH3)O(g) + 6 HF(g)", "steps": [{"step": "CH3CH(CH3)OH(g) → CH3CH(CH3)OH*", "times": "3", "rev-vdW-DF2": [-0.75, 0.0, 5.0, 5.0, 4.9], "r²SCAN+rVV10": [-0.95, 0.0, 5.0, 5.0, 4.9], "optB88-vdW": [-0.82, 0.0, 5.0, 5.0, 4.9], "RPBE": [0.12, 0.12, -0.3, 0.1, 0.5]}, {"step": "CH3CH(CH3)OH* → CH3C(CH3)OH* + H*", "times": "3", "note": "In DFT further bonds parted beyond its top.", "rev-vdW-DF2": [-0.25, 0.49, 9.8, 10.4, 10.8], "r²SCAN+rVV10": [-0.39, 0.53, 9.3, 10.0, 10.5], "optB88-vdW": [-0.16, 0.54, 9.2, 9.9, 10.4], "RPBE": [0.1, 0.55, 9.1, 9.8, 10.3], "bonds_at_the_saddle": "C–H 1.92 Å", "log10_prefactor": 14.7}, {"step": "CH3C(CH3)OH* → CH3C(CH3)O* + H*", "times": "3", "rev-vdW-DF2": [0.14, 6.0, 7.1, 7.9], "r²SCAN+rVV10": [0.11, 6.0, 7.1, 7.9], "optB88-vdW": [0.19, 0.79, 5.5, 6.7, 7.5], "RPBE": [-0.08, 0.93, 4.1, 5.5, 6.5], "bonds_at_the_saddle": "O–H 1.58 Å", "log10_prefactor": 13.6}, {"step": "CH3C(CH3)O* → CH3C(CH3)O(g)", "times": "3", "rev-vdW-DF2": [0.67, 0.67, 10.2, 11.3, 12.0], "r²SCAN+rVV10": [0.88, 0.88, 8.0, 9.5, 10.5], "optB88-vdW": [0.72, 0.72, 9.7, 10.9, 11.7], "RPBE": [-0.15, 0.0, 13.0, 13.1, 13.1], "log10_prefactor": 17.2}, {"step": "PtF3* → PtF2* + F*", "times": "2", "rev-vdW-DF2": [0.32, 0.92, 3.0, 4.7, 5.9], "r²SCAN+rVV10": [0.26, 0.87, 3.6, 5.2, 6.3], "optB88-vdW": [0.32, 0.91, 3.2, 4.8, 6.0], "RPBE": [0.42, 1.13, 0.8, 2.9, 4.3], "bonds_at_the_saddle": "Pt–F 2.33 Å", "log10_prefactor": 12.8}, {"step": "PtF2* → PtF* + F*", "times": "2", "rev-vdW-DF2": [-0.01, 0.28, 10.3, 10.8, 11.2], "r²SCAN+rVV10": [0.13, 0.45, 8.5, 9.3, 9.9], "optB88-vdW": [0.04, 0.3, 10.1, 10.7, 11.1], "RPBE": [-0.24, 0.06, 12.6, 12.7, 12.8], "bonds_at_the_saddle": "Pt–F 2.04 Å", "log10_prefactor": 13.3}, {"step": "PtF* → Pt* + F*", "times": "2", "rev-vdW-DF2": [0.92, 1.09, 0.8, 2.8, 4.2], "r²SCAN+rVV10": [0.82, 0.95, 2.2, 4.0, 5.2], "optB88-vdW": [0.91, 1.08, 0.9, 2.9, 4.3], "RPBE": [1.07, 1.33, -1.8, 0.7, 2.4], "bonds_at_the_saddle": "Pt–F 4.72 Å", "log10_prefactor": 12.4}, {"step": "F* + H* → HF*", "times": "6", "rev-vdW-DF2": [-0.49, 0.27, 9.8, 10.3, 10.7], "r²SCAN+rVV10": [-0.3, 0.38, 8.5, 9.3, 9.8], "optB88-vdW": [-0.53, 0.24, 10.1, 10.5, 10.8], "RPBE": [0.28, 9.7, 10.2, 10.6], "bonds_at_the_saddle": "F–H 1.50 Å", "log10_prefactor": 12.6}, {"step": "HF* → HF(g)", "times": "6", "rev-vdW-DF2": [0.17, 0.17, 11.4, 11.6, 11.7], "r²SCAN+rVV10": [0.24, 0.24, 10.7, 11.0, 11.2], "optB88-vdW": [0.19, 0.19, 11.2, 11.4, 11.5], "RPBE": [0.03, 0.03, 12.9, 12.9, 12.8], "log10_prefactor": 13.1}, {"step": "Pt* → Pt(s)", "times": "2", "reaction_energy_eV": {"rev-vdW-DF2": -1.16, "r²SCAN+rVV10": -1.13, "optB88-vdW": -1.11, "RPBE": -1.03}}]}]}, "competing_reactions": {"fastest_steps_of_each_reactant_and_ligand": {"PtF6*": [{"step": "PtF6* + H* → PtF5* + HF*", "note": "Its top isn't a converged saddle, but is held where a learned potential's was.", "rev-vdW-DF2": [-0.76, 0.47, 8.3, 9.1, 9.7], "r²SCAN+rVV10": [-0.64, 0.62, 6.7, 7.8, 8.6], "optB88-vdW": [-0.78, 0.45, 8.5, 9.3, 9.9], "RPBE": [-0.73, 0.44, 8.6, 9.4, 9.9], "log10_prefactor": 13.3}, {"step": "PtF6* → PtF5* + F*", "values": "as above"}, {"step": "PtF6* → PtF6(g)", "rev-vdW-DF2": [3.24, 3.24, -16.8, -11.0, -6.9], "r²SCAN+rVV10": [4.02, 4.02, -25.1, -17.8, -12.7], "optB88-vdW": [3.43, 3.43, -18.8, -12.6, -8.3], "RPBE": [2.19, 2.19, -5.6, -1.7, 1.0], "log10_prefactor": 17.5}], "CH3CH(CH3)OH*": [{"step": "CH3CH(CH3)OH* → CH3C(CH3)OH* + H*", "values": "as above"}, {"step": "CH3CH(CH3)OH* → CH3CH(CH3)OH(g)", "rev-vdW-DF2": [0.75, 0.75, 9.1, 10.3, 11.1], "r²SCAN+rVV10": [0.95, 0.95, 6.9, 8.5, 9.6], "optB88-vdW": [0.82, 0.82, 8.4, 9.7, 10.6], "RPBE": [-0.12, 0.0, 13.0, 13.1, 13.1], "log10_prefactor": 16.9}, {"step": "CH3CH(CH3)OH* → CH3CH(CH3)O* + H*", "rev-vdW-DF2": [0.38, 0.82, 5.3, 6.5, 7.4], "r²SCAN+rVV10": [0.13, 0.83, 5.3, 6.5, 7.3], "optB88-vdW": [0.47, 0.86, 5.0, 6.3, 7.1], "RPBE": [0.84, 1.02, 3.3, 4.8, 5.9], "bonds_at_the_saddle": "O–H 1.68 Å", "log10_prefactor": 13.8}]}, "the_precursor_alone": {"about": "One dose and purge of the precursor on the clean face at 400 °C, in rev-vdW-DF2's simulation.", "gases_given_off_less_taken_up_per_nm2": {"PtF6(g)": -9.5, "PtF4(g)": 8.7, "PtF5(g)": 1.8, "F2(g)": 0.99, "F(g)": 0.069}, "left_on_each_nm2": {"PtF3*": 2.5, "F*": 1.5, "PtF4*": 0.61, "PtF*": 0.083}, "doubt": "For its gases to leave at 400 °C, the model's crowding has to weaken their binding: F2's by at least 1.7 eV. On a real face they may stay, or react in another way.", "one_of_its_routes": "1/4 Pt(s) + PtF6(g) → PtF5(g) + 1/4 PtF4(g)", "steps": [{"step": "PtF6(g) → PtF6*", "values": "as above"}, {"step": "PtF6* → PtF5* + F*", "values": "as above"}, {"step": "PtF5* → PtF5(g)", "rev-vdW-DF2": [3.57, 3.57, -19.2, -12.8, -8.3], "r²SCAN+rVV10": [4.24, 4.24, -26.5, -18.8, -13.4], "optB88-vdW": [3.69, 3.69, -20.6, -13.9, -9.3], "RPBE": [2.23, 2.23, -5.0, -1.1, 1.7], "log10_prefactor": 18.6}, {"step": "Pt(s) → Pt*", "times": "1/4", "values": "as above"}, {"step": "Pt* + F* → PtF*", "times": "1/4", "values": "as above"}, {"step": "PtF* + F* → PtF2*", "times": "1/4", "values": "as above"}, {"step": "PtF2* + F* → PtF3*", "times": "1/4", "values": "as above"}, {"step": "PtF3* + F* → PtF4*", "times": "1/4", "rev-vdW-DF2": [0.02, 0.65, 5.4, 6.6, 7.4], "r²SCAN+rVV10": [-0.02, 0.63, 5.6, 6.8, 7.6], "optB88-vdW": [-0.05, 0.64, 5.6, 6.7, 7.6], "RPBE": [0.09, 0.77, 4.1, 5.5, 6.6], "bonds_at_the_saddle": "Pt–F 2.40 Å", "log10_prefactor": 12.3}, {"step": "PtF4* → PtF4(g)", "times": "1/4", "rev-vdW-DF2": [2.74, 2.74, -11.7, -6.8, -3.4], "r²SCAN+rVV10": [3.36, 3.36, -18.2, -12.2, -7.9], "optB88-vdW": [2.87, 2.87, -13.0, -7.9, -4.3], "RPBE": [1.48, 1.48, 1.7, 4.3, 6.1], "log10_prefactor": 17.3}]}, "by_thermodynamics": {"about": "Each reactant's most favourable overall reaction by itself or with the film, whatever its rate, among the calculated solids and this network's gases, by rev-vdW-DF2's free energy at 300 °C.", "PtF6": {"reaction": "1/2 Pt(s) + PtF6(g) → 3/2 PtF4(s)", "electronic energy, and free energy at 200, 300 and 400 °C with each gas at 1 bar, in eV": {"rev-vdW-DF2": [-2.08, -0.97, -0.75, -0.54], "r²SCAN+rVV10": [-2.85, -1.74, -1.52, -1.31], "optB88-vdW": [-2.51, -1.4, -1.18, -0.97], "RPBE": [-0.98, 0.13, 0.35, 0.56]}, "agreement": "The functionals disagree on the sign at 300 °C, where they differ by up to 1.87 eV, or 197% of its mean size."}, "CH3CH(CH3)OH": {"reaction": "CH3CH(CH3)OH(g) → 1/2 C(s) + 1/2 CO2(g) + 2 CH4(g)", "electronic energy, and free energy at 200, 300 and 400 °C with each gas at 1 bar, in eV": {"rev-vdW-DF2": [-0.65, -1.7, -1.89, -2.07], "r²SCAN+rVV10": [-0.63, -1.68, -1.87, -2.05], "optB88-vdW": [-0.7, -1.75, -1.94, -2.12], "RPBE": [-0.94, -1.99, -2.18, -2.36]}, "agreement": "The functionals agree on the sign at 300 °C, where they differ by up to 0.31 eV, or 16% of its mean size."}}, "decomposition_in_the_gas": {"method": "Single points in Gaussian bases in our DFT code, on PBE0-D3(BJ) structures, for the single steps that a search with the learned potential OrbMol-v2 found likeliest. Saddles have transition-state theory's rates, and bonds that break without one a ceiling, from rejoining at every collision. The rates are for 10 Pa of the vapour in 100 Pa of N2, and are forward ones alone, so less is lost where the products rejoin. Surfaces, chains and routes of several steps aren't counted, and can be far faster. Against 5 measured rates of silanes' and aluminium alkyls' eliminations at high pressure, the rates were off by a mean factor of 18.1 in ωB97M-V, 19.8 in PBE0-D3(BJ) and 86.0 in r²SCAN-D4. As free-energy barriers, in ωB97M-V, 8 differences between them of over 0.2 eV (0.68 on average) were 29% off, and 100% had the right sign. So ωB97M-V missed our pass mark (tenfold, with differences under 50% off and 85% right in sign). No transition metal's rate was checked, nor the slowing at low pressure. These rates aren't in the simulation.", "PtF6": {"fastest_at_400_°C": "PtF6 → PtF5 + F", "log10 of a ceiling on the calculated channels' forward rate per second at 200, 300 and 400 °C": {"ωB97M-V": [-3.0, -0.1, 1.7], "PBE0-D3(BJ)": [-5.3, -1.9, 0.3], "r²SCAN-D4": [-11.3, -6.4, -3.2], "ωB97M(2)": [-4.5, -1.3, 0.8], "CCSD(T)": [-3.0, -0.2, 1.7]}}, "CH3CH(CH3)OH": {"fastest_at_400_°C": "CH3CH(CH3)OH → CH3CHCH2 + H2O", "log10 of the calculated channels' forward rate per second at 200, 300 and 400 °C": {"ωB97M-V": [-16.1, -10.9, -7.3], "PBE0-D3(BJ)": [-15.7, -10.5, -6.9], "r²SCAN-D4": [-14.0, -9.2, -5.6], "ωB97M(2)": [-16.6, -11.3, -7.6], "CCSD(T)": [-16.9, -11.6, -7.8]}}}}, "simulated_growth": {"about": "Simulated every 25 °C. Growth is the metal's atoms a nm² in the last cycle, and counts from 0.15. It's unlimited, as in chemical vapour deposition, if it's over 30 or if a dose of the precursor by itself still deposits over a quarter as much after 200 to 1,900 s of it, on the shared steps, which lack any traps or routes that this cycle's add. That deposit may then still be changing, by tenfold or more. What one reactant deposits otherwise is named at about that share, and etching is a net loss of the metal. Such rates assume an endless supply of gas. Self-limited growth needn't be saturated, since the cycle may clear the residues that stop a reactant by itself. A window is where growth is self-limited, the metal's share of the deposit is within 9 at.% of the film's, the precursor doesn't go on depositing with its residues, and no foreign solid is named. One is named only if it's favoured at the end of every dose (in unlimited growth, of the precursor's), among the elements and the incomplete set of compounds, nearly all binary, that were calculated. The face also has to hold over one atom a nm² of each of its foreign elements, even if only in whole ligands, so a solid may be favoured within a window too. Of several, the one that gains most for each of its atoms is named, though another may be more stable. Where the cycles swing, and no solid passes that test in all of them, one that passes it in over half of them is named. All four functionals put every checked deposition from a halide, a carbonyl or RuO4 too far uphill, by about half of its enthalpy's mean size, so a lack of growth, or etching, may be false even where they agree.", "doubt": "PtF4 leaves as fast as its vapour pressure in the model allows at 50 to 75 °C in rev-vdW-DF2; 175 °C in r²SCAN+rVV10; 125 °C in optB88-vdW. That rate is an upper bound, and the pressure can be several powers of ten off, so any etching, onset or end of growth there is unsure.", "rev-vdW-DF2": {"outcomes": {"50 to 100 °C": "no growth of Pt, with solid PtF4 favoured", "125 to 150 °C": "no growth of Pt, with solid PtF5 favoured", "175 to 275 °C": "no growth of Pt", "300 to 325 °C": "no growth of Pt, with solid C favoured", "350 to 650 °C": "etching, with solid C favoured"}, "°C": [100, 150, 200, 250, 300, 350, 400], "Pt in a cycle": [0, 0, 0, 0, 0, -0.17, -2.5], "Pt from the precursor alone": [0, 0, 0, 0, 0, -4.3, -4.1], "at_325_°C_where_the_cycles_give_no_growth": {"left_on_each_nm2": {"F*": 6.1, "C2*": 4.1}}}, "r²SCAN+rVV10": {"outcomes": {"50 to 100 °C": "no growth of Pt, with solid PtF4 favoured", "125 to 150 °C": "no growth of Pt, with solid PtF5 favoured", "175 to 200 °C": "no growth of Pt", "225 °C": "no growth of Pt, with solid C favoured", "250 to 275 °C": "no growth of Pt", "300 to 350 °C": "no growth of Pt, with solid C favoured", "375 to 650 °C": "etching, with solid C favoured"}, "°C": [100, 150, 200, 250, 300, 350, 400], "Pt in a cycle": [0, 0, 0, 0, 0, -0.072, -1.4], "Pt from the precursor alone": [0, 0, 0, 0, 0, -4.1, -4.1], "at_350_°C_where_the_cycles_give_no_growth": {"left_on_each_nm2": {"F*": 4.2}}}, "optB88-vdW": {"outcomes": {"50 to 100 °C": "no growth of Pt, with solid PtF4 favoured", "125 to 150 °C": "no growth of Pt, with solid PtF5 favoured", "175 to 275 °C": "no growth of Pt", "300 °C": "no growth of Pt, with solid C favoured", "325 to 650 °C": "etching, with solid C favoured"}, "°C": [100, 150, 200, 250, 300, 350, 400], "Pt in a cycle": [0, 0, 0, 0, 0, -1.4, -2.6], "Pt from the precursor alone": [0, 0, 0, 0, -4.0, -4.2, -4.2]}, "RPBE": {"outcomes": {"50 to 100 °C": "no growth of Pt, with solid PtF4 favoured", "125 to 650 °C": "etching"}, "°C": [100, 150, 200, 250, 300, 350, 400], "Pt in a cycle": [0, -2.3, -4.2, -9.9, -220, -3300, -47000], "Pt from the precursor alone": [0, 0, -0.11, -10, -220, -3400, -47000], "at_100_°C_where_the_cycles_give_no_growth": {"left_on_each_nm2": {"F*": 13}}}, "rev-vdW-DF2, if every adsorbate crowds every other": {"50 to 100 °C": "no growth of Pt, with solid PtF4 favoured", "125 to 150 °C": "no growth of Pt, with solid PtF5 favoured", "175 to 275 °C": "no growth of Pt", "300 to 325 °C": "no growth of Pt, with solid C favoured", "350 to 650 °C": "etching, with solid C favoured"}, "rev-vdW-DF2, if a metal atom can join or leave the film with one halogen, as at a kink": {"50 °C": "no growth of Pt, with solid PtF4 favoured", "75 to 150 °C": "etching", "175 to 650 °C": "etching, with solid C favoured"}}, "one_simulated_cycle": {"about": "Cycle 3 of rev-vdW-DF2's simulation at 400 °C, on each nm². Only the largest amounts are given.", "doses": [{"dose": "PtF6", "gases_given_off_less_taken_up": {"PtF4(g)": 7.6, "PtF6(g)": -6.8, "PtF5(g)": 1.7, "F2(g)": 0.85, "HF(g)": 0.1, "F(g)": 0.073}, "left_after_its_purge": {"C*": 4.0, "C2*": 0.27}}, {"dose": "CH3CH(CH3)OH", "gases_given_off_less_taken_up": {"H2(g)": 1000, "CH3CH(CH3)OH(g)": -1000, "CH3C(CH3)O(g)": 650, "CH3C(CH2)OH(g)": 360, "CO(g)": 6.7, "C2H2(g)": 6.6, "C2H4(g)": 0.16}, "left_after_its_purge": {"C*": 3.9, "C2*": 0.22, "CHC*": 0.064}}]}, "simulated_window_up_to_400_°C": {"rev-vdW-DF2": "none", "r²SCAN+rVV10": "none", "optB88-vdW": "none", "RPBE": "none", "agreement": "No functional has one.", "rev-vdW-DF2, if every adsorbate crowds every other": "none", "rev-vdW-DF2, if the steps whose tops weren't found have no barrier": "none", "rev-vdW-DF2, if a metal atom can join or leave the film with one halogen, as at a kink": "none"}}